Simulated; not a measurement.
{"formula": "KAuTe2", "space_group": "P4/mbm", "property": "Mössbauer parameters", "of": {"nucleus": "197Au"}, "method": {"name": "r²SCAN+rVV10", "program": "our DFT code", "known_error": "Those of linear gold(I) were 11 to 38% too small, and those of square-planar gold(III) up to 1.9 mm/s off, most of all where the measured one is near zero."}, "notes": ["Spin–orbit coupling is left out, which can move the gradients at and beside Au and Te. In our tests it moved some heavy elements' by next to nothing, and Bi's in Bi₂Se₃ by over half.", "The remaining notes are on the crystal's structure and ground state.", "Without spin–orbit coupling, a narrow gap in r²SCAN+rVV10 of a compound of Sb, Te, Hg or Tl can be too wide as well as too narrow."], "values": {"sites": {"Au": {"isomer_shift_mm_per_s": null, "quadrupole_splitting_mm_per_s": 2.85, "Vzz_1e21_V_per_m2": 26.5, "asymmetry": 0.29, "Vzz_axis": "at right angles to c"}}}, "structure": {"cell": {"a": 8.104, "c": 3.979}, "sites": [["K", "2a", 0, 0, 0], ["Au", "2d", 0, 0.5, 0], ["Te", "4h", 0.1553, 0.6553, 0.5]], "relaxed_in": "r²SCAN+rVV10", "starting_structure": "a calculated one from the Alexandria database"}, "ground_state": {"method": "r²SCAN+rVV10", "program": "our DFT code", "energy_above_hull_meV_per_atom": 0, "magnetic_order": "none"}, "repeats": [{"of": "a Mössbauer calculation", "report": ["Where the record gives no value, any figure that this repeat has for it isn't a value either.", "Mössbauer parameters of ¹⁹⁷Au, by VASP in r²SCAN+rVV10, for the crystal at rest and without moments. Every atom is held where it was in our DFT code's calculation of the quadrupole splitting.", "Au: quadrupole splitting +4.04 mm/s, from Vzz = +37.7 at right angles to c and η = 0.24.", "The isomer shift isn't repeated, since VASP gives no density at a nucleus.", "Vzz is in 10²¹ V/m², and the splitting is for Q = +547 mb.", "Spin–orbit coupling is left out, which can move the gradients at and beside Au and Te.", "The number of sites follows from the structure, which the repeat holds, so it isn't checked.", "In our repeats of about 150 crystals, VASP's gradients of over 10²¹ V/m² at Os to Hg differed in size from those of our DFT code by a median 19%, and were the larger four times in five."]}], "notes_on_the_results": {"notes": ["The parameters are for atoms at rest. Velocities are for the γ ray of 77.3 keV. The splitting has the sign of eQVzz, for the ground level's tabulated quadrupole moment Q of +547 mb (Stone, IAEA, INDC(NDS)-0833, 2021).", "At Au the isomer shift comes out as +2.20 mm/s.", "By Löwdin's projections in our DFT code, Au's d orbitals hold 9.58 electrons, and dxy + dx²−y² − (dxz + dyz)/2 − dz² is −0.31, with z along the axis of Vzz. These counts move charge from anions to cations, so they compare only between sites with like neighbours, and to about 0.03 electron. A positive imbalance makes Vzz more positive, but uneven p orbitals, which aren't counted, often outweigh it.", "The isomer shift is against a source in Pt, from the density at the nucleus by a straight line that is fitted to the measured shifts of 12 sites. It misses those by nearly a fifth of their range, so the shift isn't given as a value."]}, "run_times": {"this_property": ["Our DFT code, r²SCAN+rVV10 single point with electric field gradients (8 atoms, 160 k-points): 12 s on 4 vCPUs (Intel Xeon).", "Our DFT code, r²SCAN+rVV10 single point (8 atoms, 160 k-points): 27 s on 4 vCPUs (Intel Xeon).", "Together these used 2.6 vCPU-minutes."]}}